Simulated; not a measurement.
{"material": "amorphous SiO₂/largely crystalline HfO₂ with an oxide layer of 75% Tb and 25% Sc", "family": "dipole layers between amorphous silica and largely crystalline hafnia", "design": {"dopant": "Sc", "codopant": "Tb", "share": 75}, "added_cations_1e14_per_cm2": {"Sc": 1.81, "Tb": 5.44}, "method": "Learned potentials made this structure. NEP89 quenched the two films, and PET-MAD relaxed them, and then, with every mass set to 25 u, melted the middle of the stack at 5000 K, held it at 3200 K for 4.5 ps, cooled it to 1400 K in 9 ps and then to 100 K, and relaxed it. r²SCAN in our DFT code at 500 eV (PAW, Γ point, dipole correction) then relaxed it for up to 12 steps, towards 0.12 eV/Å. Atoms tagged 0 stayed where the potentials put them, and those tagged 2 moved as one body. The undoped stacks' and crystalline oxides' values were calculated beforehand in our DFT code, with the same PAW files. A threshold shift is the vacuum step of a blank, which is the same stack with a layer of HfO₂, less this stack's. The learned potential is poor for open 4f shells, so it melted Y in place of Tb, and only the DFT relaxation tells the two apart. There Tb is trivalent, with its 4f electrons held in the core, so their levels are left out of the gap.", "check_against_measurements": "This method missed its check: for six elements, differences between mean shifts were 0.32 V off, where 0.25 was allowed and predicting no change gives 0.44. That supports a large change's direction, and not its size. The other quantities are unchecked. Measured with Sc alone, in other stacks: −0.05 V for a whole film of its oxide, with fixed charge taken out (Adachi et al., ECS Transactions 11(4), 157, 2007). No measured shift was compared for Tb.", "limits": "There is no silicon channel, gate metal or fixed charge, and the layer was put at the interface by hand. The potentials have no explicit long-range electrostatics. PET-MAD's energies favour large dipoles more than r²SCAN's do, so it probably exaggerates differences between layers. The slab's free faces can set its gap. The melt's height is fixed by an assumed volume for each oxide, which the added thickness mostly repeats.", "note": "This is one small glass. Its step scatters from glass to glass by 0.6 to 1.2 V, depending on the layer, so only the mean of many is a prediction. A state's shares are as our DFT code divides it among the atoms, and another division would give other shares.", "caution": "Some of these results are doubtful; see the notes after them.", "zero_of_the_shifts": "The blank only adds HfO₂ to HfO₂, which should shift nothing, yet its vacuum step lies 0.26 ± 0.05 V from that of the stack with no layer, for an unknown cause. So the zero of these shifts is unsure by about that much, and those from the blank were mostly more negative than the measured ones. This layer's mean shift is negative from the blank and positive from the stack with no layer, so the calculation doesn't show which way it moves a threshold.", "threshold_shift_of_all_cells_V": {"mean": -0.254, "standard_error": 0.078, "cells": 127, "mean_from_the_stack_with_no_layer": 0.014}, "r2SCAN": {"vacuum_step_hafnia_less_silica_eV": -1.869, "slab_gap_eV": 3.429, "highest_filled_state_shares": {"O": 0.92, "Si": 0.0, "Hf": 0.01, "Tb": 0.05, "Sc": 0.02}, "lowest_empty_state_shares": {"O": 0.4, "Si": 0.0, "Hf": 0.59, "Tb": 0.0, "Sc": 0.0}, "threshold_shift_V": -0.13, "largest_force_left_eV_per_angstrom": 0.693, "dopants": {"Sc": {"effective_coordination_number": 4.49, "oxygen_bond_angstrom": 2.087, "share_of_its_oxygens_on_Si": 0.3, "share_of_its_oxygens_on_Hf": 0.6}, "Tb": {"effective_coordination_number": 5.08, "oxygen_bond_angstrom": 2.279, "share_of_its_oxygens_on_Si": 0.32, "share_of_its_oxygens_on_Hf": 0.6}}, "Si_O_Si_bridges": 44, "oxygens_on_one_Si": 8, "O_O_bonds": 0}, "HSE06_on_that_structure": {"vacuum_step_hafnia_less_silica_eV": -2.005, "slab_gap_eV": 4.405}, "structure_from_the_learned_potentials": {"cell_angstrom": [10.5, 10.5, 29.0], "elements": "O O O O Si O O Si O O O Si O O Si O O Si O O O O O O O O O O Si O Si O Si O O Si O Si O O O O Si O Si O O Si O O Si Si Si O O Si O O O O O Si Si O Si Si O Si Si Si O O O O O O O O O O O Hf Hf O Hf Hf O O O O O O O O O O O O O Hf O Hf O Hf O O O Hf O O O O Hf O O O O O Hf O Hf O Hf Hf Hf Hf Hf Hf Hf Hf O O O Hf Hf O O Hf O O O Hf O Hf O O O Tb O Sc Tb Tb O Sc O O Tb O O Tb O O O Tb", "tags": "10111101010011110011001101001001100010001001010101010111000000010100100111211111222121211122212122222212121112221111221211211111212212222222111211111111111111111111", "positions_angstrom": [[1.014, 1.707, 10.179], [8.316, 8.392, 5.58], [5.936, 3.471, 10.784], [0.399, 3.445, 12.462], [1.066, 4.205, 13.776], [8.57, 4.704, 12.287], [6.318, 6.711, 5.402], [5.171, 2.094, 11.155], [1.421, 1.264, 5.655], [4.552, 2.259, 12.654], [6.534, 1.057, 6.08], [5.37, 5.598, 6.093], [4.062, 9.501, 10.309], [4.305, 5.327, 9.872], [8.796, 8.944, 11.699], [0.423, 3.686, 15.19], [9.181, 1.003, 5.722], [1.27, 0.757, 8.952], [8.057, 10.049, 12.674], [8.974, 1.911, 11.861], [0.269, 9.429, 5.856], [5.67, 9.144, 5.888], [8.366, 7.468, 12.318], [3.125, 7.52, 8.933], [2.613, 5.385, 7.696], [6.561, 6.005, 11.125], [7.86, 4.992, 8.258], [8.038, 2.604, 7.438], [5.335, 4.963, 11.058], [3.978, 0.631, 5.856], [2.709, 4.539, 6.312], [9.069, 6.198, 10.178], [2.709, 8.6, 10.079], [3.137, 3.019, 6.609], [5.168, 0.045, 8.154], [8.206, 8.943, 8.48], [1.537, 9.729, 9.674], [0.126, 0.5, 6.239], [1.202, 4.577, 5.72], [2.591, 0.856, 8.025], [2.618, 3.711, 13.741], [9.595, 8.329, 7.902], [6.825, 8.054, 6.163], [4.606, 4.9, 12.514], [2.78, 1.459, 6.524], [6.025, 0.744, 10.732], [8.992, 4.563, 5.918], [8.13, 6.085, 11.502], [10.44, 6.802, 5.928], [3.984, 1.698, 10.079], [10.389, 5.257, 6.401], [8.563, 1.028, 13.218], [3.793, 6.082, 8.537], [10.368, 9.166, 12.023], [9.508, 3.684, 10.069], [4.232, 3.64, 13.51], [3.939, 5.173, 5.424], [8.042, 10.459, 7.915], [7.034, 8.044, 7.792], [0.086, 0.824, 7.851], [4.993, 6.322, 7.494], [9.786, 8.22, 6.286], [7.77, 4.099, 6.908], [8.305, 9.007, 10.124], [9.235, 4.966, 9.127], [4.78, 0.284, 9.695], [6.305, 4.276, 6.25], [5.329, 0.082, 6.531], [9.461, 3.457, 11.665], [7.97, 1.132, 6.803], [10.423, 5.112, 8.035], [2.344, 7.82, 11.423], [2.363, 10.258, 13.203], [9.618, 3.532, 19.856], [5.482, 7.11, 23.544], [6.837, 3.587, 19.682], [3.19, 8.171, 14.793], [4.341, 3.638, 19.957], [4.289, 0.159, 19.903], [4.397, 7.06, 19.912], [8.245, 1.858, 21.782], [1.525, 8.855, 23.171], [4.111, 0.107, 22.071], [1.948, 5.161, 17.682], [9.358, 3.609, 22.071], [5.703, 5.419, 19.492], [5.523, 5.353, 21.588], [7.419, 1.801, 13.959], [4.592, 5.082, 17.726], [7.717, 3.518, 16.238], [7.924, 7.105, 23.597], [2.672, 0.106, 23.595], [2.996, 5.357, 21.783], [1.564, 0.004, 19.26], [0.231, 7.108, 23.542], [1.666, 3.689, 19.775], [5.482, 3.606, 23.546], [0.274, 8.855, 21.586], [2.672, 3.606, 23.598], [1.524, 5.356, 23.17], [7.923, 0.106, 23.595], [6.777, 8.855, 23.172], [6.883, 7.172, 19.68], [1.525, 1.854, 23.171], [9.656, 7.049, 19.917], [0.273, 5.357, 21.584], [9.6, 0.211, 19.929], [0.424, 8.821, 19.519], [1.08, 7.262, 16.036], [2.995, 1.858, 21.782], [8.247, 8.856, 21.782], [8.244, 5.357, 21.78], [8.352, 7.119, 18.227], [4.402, 1.935, 17.923], [9.585, 8.873, 18.046], [7.189, 5.387, 18.02], [7.923, 3.608, 23.598], [5.523, 1.848, 21.589], [3.536, 10.046, 14.765], [0.272, 1.847, 21.587], [3.118, 3.661, 18.317], [9.688, 1.822, 17.83], [6.775, 1.854, 23.173], [5.532, 8.777, 19.415], [3.147, 0.323, 18.083], [0.663, 5.474, 19.342], [0.46, 1.948, 19.465], [8.252, 3.575, 18.201], [4.11, 3.608, 22.075], [5.746, 1.817, 19.51], [2.672, 7.106, 23.596], [5.523, 8.854, 21.588], [4.042, 9.015, 17.862], [9.361, 0.107, 22.069], [6.775, 5.356, 23.173], [2.995, 8.856, 21.781], [0.232, 3.608, 23.54], [4.11, 7.108, 22.072], [5.482, 0.107, 23.544], [0.231, 0.107, 23.542], [8.105, 0.15, 16.183], [8.27, 0.032, 18.241], [6.788, 10.493, 19.669], [9.361, 7.107, 22.069], [5.428, 10.489, 15.277], [1.802, 2.114, 17.801], [7.114, 1.781, 17.975], [6.207, 5.191, 16.017], [5.036, 3.656, 14.892], [6.762, 1.669, 15.773], [0.359, 1.623, 15.971], [0.857, 0.685, 12.025], [2.294, 0.23, 16.15], [10.319, 5.918, 15.876], [8.405, 6.934, 16.087], [5.414, 7.159, 15.923], [1.516, 7.903, 13.328], [7.005, 8.796, 17.81], [0.761, 5.79, 13.766], [6.871, 8.718, 15.635], [1.612, 7.308, 19.082], [9.739, 5.36, 17.874], [10.039, 0.922, 13.961], [3.115, 7.086, 16.971]]}, "structure_after_r2SCAN": {"cell_angstrom": [10.5, 10.5, 29.0], "elements": "O O O O Si O O Si O O O Si O O Si O O Si O O O O O O O O O O Si O Si O Si O O Si O Si O O O O Si O Si O O Si O O Si Si Si O O Si O O O O O Si Si O Si Si O Si Si Si O O O O O O O O O O O Hf Hf O Hf Hf O O O O O O O O O O O O O Hf O Hf O Hf O O O Hf O O O O Hf O O O O O Hf O Hf O Hf Hf Hf Hf Hf Hf Hf Hf O O O Hf Hf O O Hf O O O Hf O Hf O O O Tb O Sc Tb Tb O Sc O O Tb O O Tb O O O Tb", "tags": "10111101010011110011001101001001100010001001010101010111000000010100100111211111222121211122212122222212121112221111221211211111212212222222111211111111111111111111", "positions_angstrom": [[1.044, 1.704, 10.184], [8.316, 8.392, 5.58], [5.855, 3.489, 10.882], [0.214, 3.298, 12.355], [0.721, 4.179, 13.663], [8.442, 4.589, 12.167], [6.318, 6.711, 5.402], [5.03, 2.122, 11.139], [1.421, 1.264, 5.655], [4.169, 2.325, 12.512], [6.534, 1.057, 6.08], [5.37, 5.598, 6.093], [3.966, 9.536, 10.288], [4.262, 5.301, 9.859], [8.657, 8.876, 11.675], [-0.042, 3.655, 14.984], [9.181, 1.003, 5.722], [1.27, 0.757, 8.952], [7.787, 9.949, 12.616], [8.748, 1.816, 11.53], [0.269, 9.429, 5.856], [5.67, 9.144, 5.888], [8.308, 7.396, 12.328], [3.133, 7.522, 8.929], [2.613, 5.385, 7.696], [6.475, 6.016, 11.155], [7.86, 4.992, 8.258], [8.038, 2.604, 7.438], [5.241, 4.982, 11.084], [3.978, 0.631, 5.856], [2.709, 4.539, 6.312], [9.039, 6.175, 10.192], [2.641, 8.589, 10.062], [3.137, 3.019, 6.609], [5.168, 0.045, 8.154], [8.206, 8.943, 8.48], [1.476, 9.718, 9.639], [0.126, 0.5, 6.239], [1.202, 4.577, 5.72], [2.591, 0.856, 8.025], [2.317, 3.832, 13.706], [9.595, 8.329, 7.902], [6.825, 8.054, 6.163], [4.424, 4.968, 12.5], [2.78, 1.459, 6.524], [5.884, 0.751, 10.809], [8.992, 4.563, 5.918], [8.058, 6.028, 11.477], [10.44, 6.802, 5.928], [3.969, 1.762, 9.94], [10.389, 5.257, 6.401], [8.244, 1.037, 12.895], [3.793, 6.082, 8.537], [10.195, 9.193, 11.999], [9.498, 3.633, 9.956], [3.893, 3.682, 13.386], [3.939, 5.173, 5.424], [8.042, 10.459, 7.915], [7.034, 8.044, 7.792], [0.086, 0.824, 7.851], [4.993, 6.322, 7.494], [9.786, 8.22, 6.286], [7.77, 4.099, 6.908], [8.202, 8.957, 10.114], [9.235, 4.966, 9.127], [4.714, 0.301, 9.672], [6.305, 4.276, 6.25], [5.329, 0.082, 6.531], [9.313, 3.341, 11.512], [7.97, 1.132, 6.803], [10.423, 5.112, 8.035], [2.203, 7.806, 11.371], [2.287, 10.1, 13.172], [8.875, 4.017, 19.425], [4.675, 7.532, 23.063], [6.062, 4.011, 19.154], [2.714, 8.049, 14.888], [3.555, 4.108, 19.456], [3.531, 0.541, 19.438], [3.588, 7.504, 19.363], [7.438, 2.28, 21.3], [0.718, 9.277, 22.689], [3.304, 0.528, 21.59], [0.982, 5.445, 17.213], [8.551, 4.03, 21.59], [4.888, 5.85, 18.969], [4.716, 5.775, 21.107], [7.037, 1.891, 13.452], [3.713, 5.611, 17.206], [7.247, 4.019, 15.714], [7.117, 7.526, 23.115], [1.865, 0.528, 23.114], [2.189, 5.778, 21.302], [0.784, 0.353, 18.821], [-0.576, 7.53, 23.061], [0.92, 4.061, 19.349], [4.675, 4.028, 23.065], [-0.533, 9.276, 21.104], [1.865, 4.028, 23.117], [0.717, 5.778, 22.689], [7.116, 0.527, 23.113], [5.97, 9.277, 22.69], [6.086, 7.592, 19.159], [0.718, 2.276, 22.689], [8.824, 7.463, 19.452], [-0.534, 5.778, 21.103], [8.816, 0.576, 19.47], [-0.37, 9.204, 19.069], [0.269, 7.602, 15.606], [2.188, 2.279, 21.301], [7.44, 9.277, 21.3], [7.437, 5.779, 21.299], [7.599, 7.529, 17.714], [3.624, 2.368, 17.497], [8.887, 9.278, 17.544], [6.347, 5.826, 17.477], [7.116, 4.029, 23.117], [4.716, 2.27, 21.107], [3.298, 9.916, 14.848], [-0.535, 2.269, 21.105], [2.326, 4.052, 17.833], [8.928, 2.285, 17.509], [5.968, 2.276, 22.691], [4.836, 9.213, 18.879], [2.4, 0.739, 17.687], [-0.223, 5.768, 18.96], [-0.286, 2.341, 19.047], [7.525, 3.999, 17.695], [3.303, 4.029, 21.593], [5.002, 2.251, 19.003], [1.865, 7.527, 23.115], [4.716, 9.276, 21.107], [3.426, 9.458, 17.276], [8.554, 0.529, 21.588], [5.968, 5.778, 22.691], [2.188, 9.278, 21.3], [-0.575, 4.03, 23.059], [3.303, 7.53, 21.59], [4.676, 0.529, 23.063], [-0.576, 0.528, 23.061], [7.855, 0.682, 15.762], [7.554, 0.447, 17.77], [6.019, 10.93, 19.162], [8.554, 7.528, 21.588], [5.097, 10.806, 14.97], [1.076, 2.421, 17.433], [6.351, 2.189, 17.409], [5.666, 5.739, 15.383], [4.733, 3.653, 14.752], [6.231, 2.134, 15.228], [-0.373, 1.608, 15.696], [0.805, 0.656, 12.028], [1.75, 0.427, 15.787], [9.698, 6.092, 15.535], [7.844, 7.208, 15.659], [5.323, 7.717, 14.667], [1.232, 7.868, 13.272], [6.358, 9.22, 17.244], [0.394, 5.751, 13.581], [6.772, 9.174, 14.866], [0.776, 7.627, 18.708], [8.908, 5.715, 17.483], [9.687, 0.931, 13.663], [2.126, 7.371, 16.924]]}, "notes_on_the_results": {"known_limit": "Where our DFT code holds a lanthanide's 4f shell in the core, it uses pslibrary's PAW files with an added f projector. That projector was set by agreement with VASP, so a repeat in VASP isn't wholly independent. "}, "run_times": ["melt and quench of 2 cells with the learned potential PET-MAD, 64 runs (164 atoms): 1,965 to 4,419 s each on 4 vCPUs (AMD EPYC, Intel Xeon).", "r²SCAN relaxation in our DFT code, 128 runs (164 atoms): 109 to 863 s each on 16 vCPUs (AMD EPYC, Intel Xeon).", "HSE06 single point in our DFT code, 4 runs (164 atoms): 542 to 845 s each on 16 vCPUs (AMD EPYC, Intel Xeon)."]}